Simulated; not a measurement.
{"formula": "Zn2Ga3Al6", "space_group": "R-3m", "property": "Bader charges", "method": {"name": "r²SCAN, with Bader's analysis of the density", "program": "our DFT code", "known_error": "In our tests on over 100 crystals, our DFT code's and VASP's mean charges of an element differed by 0.01 e in the median, and by about 0.3 e at most, in perchlorates, where our DFT code's match a calculation with all the electrons."}, "notes": ["Sites are numbered by element in the order of the structure's list, and are given only where an element's atoms differ by 0.05 e or more.", "A Bader charge is not an oxidation state: in a salt it's usually smaller, and in an alloy it also counts how the atoms share the space.", "Our own script averages the atoms' charges, and gives any maximum of the density on a bond between two like atoms of a non-metal or metalloid to those atoms.", "Electrons between the atoms, as in an electride, count as an atom's unless the density has a maximum there."], "structure": {"cell": {"a": 2.854, "c": 74.885}, "sites": [["Zn", "6c", 0, 0, 0.4555], ["Ga", "3a", 0, 0, 0], ["Ga", "6c", 0, 0, 0.2712], ["Al", "6c", 0, 0, 0.0928], ["Al", "6c", 0, 0, 0.1818], ["Al", "6c", 0, 0, 0.3644]], "relaxed_in": "r²SCAN", "starting_structure": "a calculated one from the Alexandria database"}, "values": {"mean_charges_e": {"Zn": -0.43, "Ga": -0.43, "Al": 0.36}, "charges_of_unlike_sites_e": {"Al1": 0.44, "Al2": 0.22, "Al3": 0.41}, "mean_basin_volumes_Å3": {"Zn": 16.8, "Ga": 18.3, "Al": 14.6}}, "ground_state": {"method": "r²SCAN", "program": "our DFT code", "energy_above_hull_meV_per_atom": 66, "magnetic_order": "none"}, "run_times": {"this_property": ["Our DFT code, r²SCAN single point with Bader charges (11 atoms, 625 k-points): 30 s on 4 vCPUs (AMD EPYC)."]}}